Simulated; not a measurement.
{"formula": "BaLa2ScO5", "space_group": "Immm", "property": "band gap", "method": {"name": "HSE06, without phonons or spin–orbit coupling", "program": "dft", "known_error": "In our tests HSE06 left no gap in two magnets that are measured to have one of about 1 eV or more."}, "notes": ["The calculation keeps the crystal's symmetry, so it could miss a gap that needs orbitals or charges to order, or atoms to pair.", "The remaining notes are on the crystal's structure and ground state.", "Without a U, r²SCAN can turn an insulating oxide or halide with moments into a metal.", "r²SCAN can give a metal moments that are too large, or that the real one lacks, and can choose the wrong order."], "caution": "The crystal's structure or ground state is in some doubt; see the notes after the results.", "values": {"band_gap_eV": 0.0}, "structure": {"cell": {"a": 4.046, "b": 6.094, "c": 11.81}, "sites": [["Ba", "2a", 0, 0, 0], ["La", "4j", 0.5, 0, 0.2842], ["Sc", "2c", 0.5, 0.5, 0], ["O", "2d", 0.5, 0, 0.5], ["O", "8l", 0, 0.2325, 0.3634]], "relaxed_in": "r²SCAN", "starting_structure": "a calculated one from the Alexandria database"}, "ground_state": {"method": "r²SCAN", "program": "dft", "energy_above_hull_meV_per_atom": 58, "band_gap_eV": 0.0, "magnetic_order": "ferromagnetic", "kind_of_order_is_decided_in_this_method": false}, "notes_on_the_results": {"notes": ["The valence and conduction bands overlap, by at least 0.22 eV.", "It isn't counted as a half-metal in HSE06: the minority spin has a gap of 4.52 eV, but the Fermi level lies at or beyond its upper edge.", "The remaining notes are on the crystal's structure and ground state.", "The magnetic order is undecided, since no order with opposed spins was tried."]}, "run_times": {"this_property": ["HSE06 single point with band energies (9 atoms, 135 k-points, bands at 9 k-points, spin-polarised): 50 s on 16 vCPUs (AMD EPYC)."]}}